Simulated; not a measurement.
{"formula": "LaRh2AsP", "space_group": "P4/nmm", "property": "plasma frequency and Fermi velocity", "method": {"name": "r²SCAN", "program": "The DFT code and BoltzTraP2 26.3.1", "known_error": "In our tests on 28 metals, its plasma frequencies missed the measured ones by 13% in the median and were mostly too high, most of all in the magnets Fe and FeSn, at 1.7 and 2.6 times the measured."}, "notes": ["BoltzTraP2 interpolated the bands from 288 irreducible k-points. The sums over the Fermi surface are at 300 K, without spin–orbit coupling. The plasma frequency is Drude's, unscreened. All electrons are taken to have one mean free path λ, which isn't calculated. Correlations that make electrons heavier are left out.", "These are the figures of the magnetic order that is given, and can change much with that order."], "caution": "The crystal's structure or ground state is in some doubt; see the notes after the results.", "structure": {"origin_choice": 2, "cell": {"a": 4.262, "c": 9.771}, "sites": [["La", "2c", 0.25, 0.25, 0.2501], ["Rh", "2a", 0.75, 0.25, 0], ["Rh", "2c", 0.25, 0.25, 0.6291], ["As", "2b", 0.75, 0.25, 0.5], ["P", "2c", 0.25, 0.25, 0.8707]], "relaxed_in": "r²SCAN", "starting_structure": "a calculated one from the Open Quantum Materials Database"}, "values": {"plasma_frequency_eV": 3.42, "rms_fermi_velocity_1e5_m_per_s": 3.74, "resistivity_times_mean_free_path_1e-16_ohm_m2": 16.8, "lowest_plasma_frequency_eV": 2.25, "highest_plasma_frequency_eV": 3.88, "resistivity_times_mean_free_path_along_best_axis_1e-16_ohm_m2": 13.3, "resistivity_times_mean_free_path_along_worst_axis_1e-16_ohm_m2": 35.5, "spin_polarisation_of_current_percent": 16}, "ground_state": {"method": "r²SCAN", "program": "dft", "energy_above_hull_meV_per_atom": 116, "magnetic_order": "ferromagnetic", "kind_of_order_is_decided_in_this_method": false}, "notes_on_the_results": {"notes": ["The plasma frequency is 3.88 eV in the ab plane and 2.25 along c, with a root mean square of 3.42.", "The resistivity times λ is 13.3 × 10⁻¹⁶ Ω m² in the ab plane and 35.5 along c, with a harmonic mean of 16.8.", "The mean plasma frequency is 2.61 eV for the majority spin and 2.21 eV for the minority spin, which add in squares. In these sums the two spins have 0.33 and 0.23 states per eV and atom, with root-mean-square velocities of 3.72 and 3.77 × 10⁵ m/s. With one relaxation time, the current's spin polarisation is 16%, in favour of the majority spin.", "The remaining notes are on the crystal's structure and ground state.", "The magnetic order is undecided, since the lowest states are too close to rank with confidence. DFT often gives a metal weak moments that the real one lacks, so this one's may not be real.", "The ground state leaves out spin–orbit coupling, which is strong on Rh, and can change or remove the moments, and with them the order and any gap."]}, "run_times": {"this_property": ["r²SCAN single point with band energies, 5 runs (10 atoms, 512 k-points, spin-polarised): from 17 s (bands at 56 k-points) to 54 s (bands at 288 k-points) on 16 vCPUs, summing to 2.6 min.", "BoltzTraP2, band interpolation and Boltzmann transport, 3 runs (10 atoms, 14 bands): from 5 s (56 irreducible k-points) to 6 s (288 irreducible k-points) on 4 vCPUs (AMD EPYC), summing to 16 s.", "Together these used 42 vCPU-minutes."]}}